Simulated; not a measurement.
{"material": "amorphous SiO₂/largely crystalline HfO₂ with an oxide layer of 75% Ga and 25% Te", "family": "dipole layers between amorphous silica and largely crystalline hafnia", "design": {"dopant": "Te", "codopant": "Ga", "share": 75}, "added_cations_1e14_per_cm2": {"Ga": 5.44, "Te": 1.81}, "method": "Learned potentials made this structure. NEP89 quenched the two films, and PET-MAD relaxed them, and then, with every mass set to 25 u, melted the middle of the stack at 5000 K, held it at 3200 K for 4.5 ps, cooled it to 1400 K in 9 ps and then to 100 K, and relaxed it. r²SCAN at 500 eV (PAW, Γ point, dipole correction) then relaxed it for up to 12 steps, towards 0.12 eV/Å. Atoms tagged 0 stayed where the potentials put them, and those tagged 2 moved as one body. The undoped stacks' and crystalline oxides' values were calculated beforehand in the DFT code, with the same PAW files. A threshold shift is the vacuum step of a blank, which is the same stack with a layer of HfO₂, less this stack's.", "check_against_measurements": "This method missed its check: for six elements, differences between mean shifts were 0.32 V off, where 0.25 was allowed and predicting no change gives 0.44. That supports a large change's direction, and not its size. The other quantities are unchecked. No measured shift was compared for Ga. No measured shift was compared for Te.", "limits": "There is no silicon channel, gate metal or fixed charge, and the layer was put at the interface by hand. The potentials have no explicit long-range electrostatics. PET-MAD's energies favour large dipoles more than r²SCAN's do, so it probably exaggerates differences between layers. The slab's free faces can set its gap. The melt's height is fixed by an assumed volume for each oxide, which the added thickness mostly repeats.", "note": "This is one small glass. Its step scatters from glass to glass by 0.6 to 1.2 V, depending on the layer, so only the mean of many is a prediction. A state's shares are as the DFT code divides it among the atoms, and another division would give other shares.", "zero_of_the_shifts": "The blank only adds HfO₂ to HfO₂, which should shift nothing, yet its vacuum step lies 0.26 ± 0.05 V from that of the stack with no layer, for an unknown cause. So the zero of these shifts is unsure by about that much, and those from the blank were mostly more negative than the measured ones. This layer's mean shift is negative from the blank and positive from the stack with no layer, so the calculation doesn't show which way it moves a threshold.", "threshold_shift_of_all_cells_V": {"mean": -0.071, "standard_error": 0.067, "cells": 128, "mean_from_the_stack_with_no_layer": 0.193}, "r2SCAN": {"vacuum_step_hafnia_less_silica_eV": -1.923, "slab_gap_eV": 3.227, "highest_filled_state_shares": {"Si": 0.01, "O": 0.94, "Hf": 0.02, "Ga": 0.02, "Te": 0.0}, "lowest_empty_state_shares": {"Si": 0.0, "O": 0.44, "Hf": 0.12, "Ga": 0.01, "Te": 0.43}, "threshold_shift_V": 0.145, "largest_force_left_eV_per_angstrom": 0.085, "dopants": {"Ga": {"effective_coordination_number": 4.25, "oxygen_bond_angstrom": 1.875, "share_of_its_oxygens_on_Si": 0.24, "share_of_its_oxygens_on_Hf": 0.84}, "Te": {"effective_coordination_number": 3.48, "oxygen_bond_angstrom": 1.944, "share_of_its_oxygens_on_Si": 0.0, "share_of_its_oxygens_on_Hf": 1.0}}, "Si_O_Si_bridges": 43, "oxygens_on_one_Si": 10, "O_O_bonds": 0}, "structure_from_the_learned_potentials": {"cell_angstrom": [10.5, 10.5, 29.0], "elements": "Si O O Si O O O O O O O O O O Si O O O O Si O Si O Si O O O Si O O Si O Si Si O O O O O Si O O Si Si Si Si Si O O O O O O Si Si O O O Si Si Si Si O O O O O O Si Si O O O O O Hf O O Hf Hf O O O Hf Hf O Hf O Hf O O Hf O O O O O O O O O O Hf Hf O Hf O Hf Hf Hf O O Hf O O O O O O O O Hf O O O O O O Hf O O Hf O Hf Hf O Hf O Hf Hf Hf O O O O Ga O Ga O O O O Ga O Te O Ga Ga O O O Te Ga O O", "tags": "011000001100101101111111010100100110011011101011111001101100001100000110122221121212221222111222221221211121111121112211121121211222111122212122111111111111111111111", "positions_angstrom": [[5.218, 5.362, 8.025], [4.435, 9.146, 10.958], [8.502, 3.897, 9.364], [4.324, 3.213, 6.136], [1.137, 1.319, 5.952], [6.629, 0.207, 6.154], [0.399, 10.289, 8.106], [4.559, 6.758, 7.466], [2.278, 2.236, 10.3], [4.913, 1.612, 10.897], [2.836, 3.386, 5.494], [2.194, 7.564, 6.682], [0.724, 8.438, 10.156], [7.838, 1.337, 8.272], [1.113, 2.774, 9.305], [9.732, 6.277, 10.112], [4.456, 1.588, 6.265], [8.854, 9.343, 9.375], [0.162, 7.332, 12.526], [1.816, 0.762, 13.686], [5.309, 5.312, 9.633], [4.814, 9.375, 9.358], [8.571, 8.848, 13.978], [7.067, 5.06, 13.45], [0.028, 6.51, 5.533], [7.896, 0.978, 15.434], [10.154, 7.907, 7.687], [0.441, 7.025, 10.923], [5.563, 3.87, 5.26], [4.366, 4.037, 7.558], [3.506, 2.314, 11.378], [4.326, 9.26, 6.313], [7.028, 4.199, 5.962], [9.709, 4.954, 9.157], [1.834, 6.279, 11.139], [3.38, 8.829, 8.678], [7.637, 2.713, 6.17], [6.249, 8.513, 9.283], [8.033, 3.854, 13.887], [1.472, 2.885, 6.23], [2.101, 9.929, 18.025], [8.01, 8.079, 11.397], [7.615, 7.943, 12.954], [0.607, 7.782, 6.364], [4.605, 8.111, 12.222], [0.201, 0.11, 6.485], [7.51, 9.053, 10.195], [7.815, 8.248, 17.053], [10.185, 1.939, 9.472], [0.925, 10.131, 12.964], [6.826, 10.296, 10.951], [1.792, 2.91, 7.822], [9.182, 0.542, 6.173], [5.006, 5.074, 11.207], [8.562, 2.269, 9.445], [9.522, 5.233, 7.583], [6.376, 4.741, 12.001], [2.963, 1.528, 12.726], [10.381, 8.952, 8.919], [7.81, 1.194, 6.67], [5.103, 0.162, 6.706], [3.623, 8.076, 7.252], [0.629, 4.291, 9.573], [7.683, 2.092, 10.79], [5.194, 0.178, 8.314], [0.514, 9.245, 5.649], [6.644, 5.122, 7.257], [0.252, 3.848, 5.757], [9.777, 5.136, 5.996], [6.437, 1.284, 11.445], [3.386, 8.186, 13.247], [8.309, 4.967, 5.274], [5.893, 2.847, 15.553], [5.379, 8.495, 21.915], [5.381, 5.776, 21.731], [1.883, 7.03, 23.313], [1.882, 5.777, 21.731], [7.289, 6.926, 19.376], [8.706, 5.419, 19.61], [5.377, 1.775, 23.304], [2.601, 0.062, 14.998], [3.628, 0.482, 23.669], [4.748, 1.168, 17.532], [7.128, 9.613, 22.201], [0.13, 4.368, 22.219], [1.877, 3.25, 21.922], [5.425, 0.586, 19.504], [7.126, 2.922, 23.739], [8.876, 1.775, 23.307], [8.879, 3.253, 21.926], [10.471, 1.978, 19.352], [4.835, 4.712, 16.046], [0.728, 4.316, 16.189], [7.128, 8.177, 23.735], [1.873, 0.527, 21.718], [8.883, 5.781, 21.737], [8.876, 0.528, 21.718], [1.881, 8.497, 21.915], [0.045, 9.957, 20.099], [0.127, 2.922, 23.74], [5.378, 0.524, 21.717], [10.003, 7.118, 19.434], [3.629, 4.365, 22.211], [1.815, 0.72, 19.555], [0.209, 4.694, 20.062], [8.664, 9.862, 16.02], [3.631, 8.179, 23.734], [1.54, 6.402, 19.586], [8.529, 8.456, 19.025], [0.439, 3.644, 18.199], [6.954, 4.538, 20.115], [2.094, 2.359, 18.236], [5.38, 7.029, 23.314], [9.074, 4.319, 18.048], [3.53, 7.058, 19.444], [5.492, 9.102, 18.297], [7.126, 0.48, 23.674], [3.633, 5.734, 23.686], [1.256, 7.504, 14.825], [4.938, 4.192, 18.036], [3.405, 2.995, 15.684], [3.63, 9.613, 22.197], [7.032, 1.712, 19.442], [3.726, 4.58, 20.165], [7.13, 5.734, 23.691], [3.265, 5.754, 15.677], [8.88, 8.5, 21.923], [0.03, 9.652, 15.579], [8.827, 0.92, 19.689], [5.38, 3.249, 21.92], [0.137, 5.734, 23.694], [1.876, 1.775, 23.306], [7.363, 9.727, 20.096], [5.35, 5.689, 19.489], [2.154, 6.538, 13.104], [1.945, 5.038, 18.256], [0.131, 9.615, 22.199], [0.125, 0.48, 23.674], [8.882, 7.032, 23.319], [1.865, 9.015, 16.183], [7.129, 4.367, 22.216], [3.601, 9.829, 20.085], [3.627, 2.923, 23.735], [0.134, 8.178, 23.733], [6.027, 8.325, 13.036], [1.649, 3.464, 14.822], [3.758, 8.366, 16.69], [7.312, 2.294, 14.36], [5.584, 6.408, 17.325], [1.964, 4.699, 13.587], [3.822, 1.745, 19.929], [1.359, 7.416, 17.553], [3.6, 3.231, 18.882], [8.941, 10.292, 17.988], [4.564, 1.43, 15.69], [3.924, 3.896, 11.52], [0.022, 8.752, 13.748], [1.642, 5.955, 16.448], [6.404, 1.444, 13.034], [7.929, 6.427, 13.371], [0.898, 1.931, 14.319], [5.732, 8.157, 16.623], [3.558, 8.701, 18.617], [5.906, 5.372, 14.548], [4.458, 6.496, 11.814]]}, "structure_after_r2SCAN": {"cell_angstrom": [10.5, 10.5, 29.0], "elements": "Si O O Si O O O O O O O O O O Si O O O O Si O Si O Si O O O Si O O Si O Si Si O O O O O Si O O Si Si Si Si Si O O O O O O Si Si O O O Si Si Si Si O O O O O O Si Si O O O O O Hf O O Hf Hf O O O Hf Hf O Hf O Hf O O Hf O O O O O O O O O O Hf Hf O Hf O Hf Hf Hf O O Hf O O O O O O O O Hf O O O O O O Hf O O Hf O Hf Hf O Hf O Hf Hf Hf O O O O Ga O Ga O O O O Ga O Te O Ga Ga O O O Te Ga O O", "tags": "011000001100101101111111010100100110011011101011111001101100001100000110122221121212221222111222221221211121111121112211121121211222111122212122111111111111111111111", "positions_angstrom": [[5.218, 5.362, 8.025], [4.43, 9.174, 10.939], [8.496, 3.9, 9.363], [4.324, 3.213, 6.136], [1.137, 1.319, 5.952], [6.629, 0.207, 6.154], [0.399, 10.289, 8.106], [4.559, 6.758, 7.466], [2.28, 2.271, 10.275], [4.89, 1.61, 10.821], [2.836, 3.386, 5.494], [2.194, 7.564, 6.682], [0.756, 8.456, 10.13], [7.838, 1.337, 8.272], [1.102, 2.786, 9.291], [9.744, 6.293, 10.071], [4.456, 1.588, 6.265], [8.856, 9.337, 9.384], [0.135, 7.34, 12.433], [1.699, 0.819, 13.518], [5.297, 5.335, 9.628], [4.801, 9.385, 9.338], [8.495, 8.98, 13.762], [7.041, 5.162, 13.431], [0.028, 6.51, 5.533], [7.728, 1.093, 15.344], [10.154, 7.907, 7.687], [0.474, 7.026, 10.854], [5.563, 3.87, 5.26], [4.366, 4.037, 7.558], [3.513, 2.346, 11.327], [4.326, 9.26, 6.313], [7.028, 4.199, 5.962], [9.703, 4.955, 9.148], [1.881, 6.321, 11.078], [3.38, 8.829, 8.678], [7.637, 2.713, 6.17], [6.22, 8.516, 9.217], [7.97, 3.948, 13.905], [1.472, 2.885, 6.23], [1.826, 10.009, 17.807], [7.875, 7.984, 11.296], [7.535, 7.976, 12.862], [0.607, 7.782, 6.364], [4.543, 8.145, 12.206], [0.201, 0.11, 6.485], [7.476, 9.038, 10.131], [7.596, 8.361, 16.817], [10.182, 1.944, 9.466], [0.902, 10.127, 12.798], [6.825, 10.285, 10.921], [1.792, 2.91, 7.822], [9.182, 0.542, 6.173], [5.01, 5.122, 11.199], [8.56, 2.274, 9.434], [9.522, 5.233, 7.583], [6.411, 4.846, 11.957], [2.936, 1.573, 12.673], [10.381, 8.952, 8.919], [7.81, 1.194, 6.67], [5.103, 0.162, 6.706], [3.623, 8.076, 7.252], [0.622, 4.299, 9.572], [7.672, 2.089, 10.772], [5.194, 0.178, 8.314], [0.514, 9.245, 5.649], [6.644, 5.122, 7.257], [0.252, 3.848, 5.757], [9.777, 5.136, 5.996], [6.41, 1.28, 11.377], [3.322, 8.236, 13.224], [8.309, 4.967, 5.274], [5.668, 2.961, 15.352], [5.077, 8.644, 21.626], [5.078, 5.925, 21.442], [1.581, 7.18, 23.023], [1.58, 5.926, 21.442], [7.049, 7.079, 19.12], [8.432, 5.556, 19.316], [5.075, 1.924, 23.015], [2.454, 0.203, 14.886], [3.326, 0.631, 23.38], [4.49, 1.204, 17.219], [6.826, 9.762, 21.912], [-0.172, 4.517, 21.929], [1.575, 3.399, 21.633], [5.122, 0.737, 19.195], [6.824, 3.071, 23.449], [8.574, 1.924, 23.018], [8.577, 3.402, 21.636], [10.176, 2.1, 19.086], [4.613, 4.794, 15.795], [0.488, 4.415, 15.913], [6.826, 8.326, 23.446], [1.571, 0.676, 21.428], [8.581, 5.93, 21.448], [8.574, 0.677, 21.429], [1.579, 8.646, 21.625], [-0.286, 10.058, 19.824], [-0.175, 3.071, 23.451], [5.076, 0.673, 21.428], [9.773, 7.226, 19.166], [3.327, 4.514, 21.922], [1.516, 0.852, 19.266], [-0.068, 4.799, 19.759], [8.496, 9.948, 15.789], [3.329, 8.328, 23.444], [1.302, 6.476, 19.29], [8.322, 8.602, 18.816], [0.129, 3.75, 17.902], [6.677, 4.681, 19.827], [1.774, 2.438, 17.91], [5.078, 7.178, 23.024], [8.782, 4.451, 17.75], [3.283, 7.172, 19.204], [5.258, 9.196, 18.072], [6.824, 0.63, 23.384], [3.33, 5.883, 23.397], [1.082, 7.53, 14.711], [4.626, 4.309, 17.78], [3.187, 3.076, 15.42], [3.328, 9.762, 21.908], [6.724, 1.863, 19.148], [3.418, 4.719, 19.889], [6.828, 5.883, 23.402], [3.036, 5.836, 15.275], [8.578, 8.649, 21.634], [-0.12, 9.752, 15.378], [8.509, 1.066, 19.4], [5.078, 3.398, 21.63], [-0.165, 5.883, 23.405], [1.574, 1.924, 23.016], [7.09, 9.884, 19.817], [5.072, 5.812, 19.214], [2.113, 6.534, 13.071], [1.716, 5.084, 17.968], [-0.171, 9.764, 21.91], [-0.178, 0.629, 23.385], [8.58, 7.181, 23.03], [1.685, 9.11, 15.998], [6.827, 4.516, 21.927], [3.338, 9.964, 19.814], [3.325, 3.072, 23.446], [-0.168, 8.327, 23.444], [5.962, 8.361, 13.024], [1.406, 3.502, 14.584], [3.558, 8.45, 16.463], [7.163, 2.408, 14.273], [5.331, 6.52, 17.087], [1.696, 4.673, 13.298], [3.503, 1.888, 19.599], [1.182, 7.478, 17.342], [3.224, 3.4, 18.578], [8.718, 10.403, 17.741], [4.345, 1.516, 15.387], [3.973, 3.909, 11.537], [-0.08, 8.798, 13.567], [1.418, 6.06, 16.146], [6.33, 1.484, 12.958], [7.915, 6.52, 13.413], [0.694, 1.952, 14.062], [5.533, 8.27, 16.402], [3.337, 8.805, 18.38], [5.81, 5.501, 14.437], [4.426, 6.525, 11.813]]}, "run_times": ["melt and quench of 2 cells with the learned potential PET-MAD, 64 runs (165 atoms): 2,039 to 6,008 s each on 4 vCPUs (AMD EPYC, Intel Xeon).", "r²SCAN relaxation, 128 runs (165 atoms): 120 to 684 s each on 16 vCPUs (AMD EPYC, Intel Xeon).", "HSE06 single point, 4 runs (165 atoms): 611 to 783 s each on 16 vCPUs (AMD EPYC)."]}